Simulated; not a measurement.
{"formula": "Sr3TeSe2", "space_group": "P-3m1", "property": "infrared spectrum", "method": {"name": "r²SCAN+rVV10, from the harmonic vibrations at Γ and the Born charges, with the response to a field in r²SCAN", "program": "dft", "known_error": "In our tests of r²SCAN on 200 measured infrared and Raman lines of 41 crystals, half of the frequencies were within 1.6% and nine in ten within 7%, soft ones worst, but no intensity was compared with a measurement."}, "notes": ["By symmetry, the optical modes are 2A1g + 2Eg, seen in Raman spectra alone; and 3A2u + 3Eu, seen in infrared spectra alone.", "Only a few kinds of bond are examined in naming a mode's motion, so it may also stretch others.", "The lines are at their harmonic, transverse frequencies. Stability away from Γ wasn't calculated. Intensities are areas, averaged over directions and for a mole of the formula as it's written. A relative one has the largest as 100, and is null where symmetry forbids the line. Brackets give the direction of the field that is absorbed. Only the main shares of the kinetic energy are given.", "The values leave out spin–orbit coupling.", "The remaining notes are on the crystal's structure and ground state.", "The gap in r²SCAN+rVV10 is typically 20 to 30% too narrow, by our tests.", "With spin–orbit coupling a gap in r²SCAN+rVV10 is usually too narrow, so it needn't be nearer the real one than the gap without."], "values": {"infrared_active_lines": 6, "strongest_line_cm-1": 134, "its_intensity_km_per_mol": 714, "total_intensity_km_per_mol": 1101, "highest_polar_longitudinal_frequency_cm-1": 194, "lines": [{"frequency_cm-1": 73, "symmetry": "Eu (⊥ c)", "relative_intensity": 0, "raman_active": false, "kinetic_energy": "Sr 47%, Te 37%, Se 16%"}, {"frequency_cm-1": 79, "symmetry": "Eg", "relative_intensity": null, "raman_active": true, "kinetic_energy": "Sr 63%, Se 37%"}, {"frequency_cm-1": 102, "symmetry": "A2u (∥ c)", "relative_intensity": 0, "raman_active": false, "kinetic_energy": "Te 50%, Sr 29%, Se 21%"}, {"frequency_cm-1": 112, "symmetry": "A1g", "relative_intensity": null, "raman_active": true, "kinetic_energy": "Se 59%, Sr 41%"}, {"frequency_cm-1": 117, "symmetry": "Eu (⊥ c)", "relative_intensity": 2, "raman_active": false, "kinetic_energy": "Sr 57%, Te 35%", "motion": "stretches Sr–Te"}, {"frequency_cm-1": 126, "symmetry": "Eg", "relative_intensity": null, "raman_active": true, "kinetic_energy": "Se 63%, Sr 37%", "motion": "stretches Sr–Se"}, {"frequency_cm-1": 134, "symmetry": "Eu (⊥ c)", "relative_intensity": 100, "raman_active": false, "kinetic_energy": "Sr 48%, Se 47%", "motion": "stretches Sr–Se"}, {"frequency_cm-1": 134, "symmetry": "A2u (∥ c)", "relative_intensity": 51, "raman_active": false, "kinetic_energy": "Sr 51%, Se 38%", "motion": "stretches Sr–Se"}, {"frequency_cm-1": 175, "symmetry": "A2u (∥ c)", "relative_intensity": 0, "raman_active": false, "kinetic_energy": "Sr 72%, Te 16%"}, {"frequency_cm-1": 180, "symmetry": "A1g", "relative_intensity": null, "raman_active": true, "kinetic_energy": "Sr 59%, Se 41%", "motion": "stretches Sr–Se"}]}, "structure": {"cell": {"a": 4.51, "c": 11.07}, "sites": [["Sr", "1a", 0, 0, 0], ["Sr", "2d", "1/3", "2/3", 0.3195], ["Te", "1b", 0, 0, 0.5], ["Se", "2d", "1/3", "2/3", 0.8403]], "relaxed_in": "r²SCAN+rVV10", "starting_structure": "a calculated one from the Open Quantum Materials Database"}, "ground_state": {"method": "r²SCAN+rVV10", "program": "dft", "energy_above_hull_meV_per_atom": 15, "magnetic_order": "none"}, "notes_on_the_results": {"notes": ["The Born charges, as means over directions and each element's atoms, are 2.35 for Sr, −2.24 for Te and −2.41 for Se."]}, "run_times": {"this_property": ["r²SCAN+rVV10 finite-difference Γ-point phonons with their ground state (6 atoms, 72 k-points): 26 s on 16 vCPUs (Intel Xeon).", "r²SCAN DFPT permittivity and Born charges with their ground state (6 atoms, 72 k-points, further k-points of its own for the field's response): 45 s on 4 vCPUs (AMD EPYC).", "Together these used 9.9 vCPU-minutes."]}}